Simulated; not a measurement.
{"formula": "ZnMn2GeO6", "space_group": "R3", "property": "band gap", "method": {"name": "HSE06, without phonons or spin–orbit coupling", "program": "dft", "known_error": "In our tests on 44 magnetic insulators of 3d metals, HSE06 missed the measured gap, mostly an edge of absorption, by 0.7 eV on average, and was usually too wide."}, "notes": ["The least direct gap is taken within one spin.", "HSE06's band edges were sought on its k-mesh, at points where the ground state's bands lie at or near their edges, and where its own levels pointed to a narrower gap. So a place that symmetry doesn't fix is usually taken from those bands, and is only rough.", "Coordinates of k are in the reciprocal axes of the conventional cell.", "The remaining notes are on the crystal's structure and ground state.", "r²SCAN+U can choose the wrong magnetic order, or give one to a crystal that really has none."], "structure": {"cell": {"a": 5.006, "c": 14.034}, "sites": [["Zn", "3a", 0, 0, 0], ["Mn", "3a", 0, 0, 0.2114], ["Mn", "3a", 0, 0, 0.7312], ["Ge", "3a", 0, 0, 0.5273], ["O", "9b", 0.0116, 0.3789, 0.7954], ["O", "9b", 0.043, 0.6917, 0.2806]], "relaxed_in": "r²SCAN+U (U = 1.7 eV on Mn)", "starting_structure": "a calculated one from the Alexandria database"}, "values": {"band_gap_eV": 1.88, "gap_type": "indirect", "valence_top_at": "zone-boundary point k = (0.5, 0, 0.5)", "conduction_bottom_at": "near k = (0.23, 0.21, 0.82)", "least_direct_gap_eV": 1.99, "least_direct_gap_at": "zone-boundary point k = (0.5, 0, 0.5)", "sizes_of_the_largest_moments_within_atomic_spheres_μB": {"Mn": 4.12}}, "ground_state": {"method": "r²SCAN+U", "program": "dft", "energy_above_hull_meV_per_atom": 43, "band_gap_eV": 1.01, "magnetic_order": "ferromagnetic"}, "notes_on_the_results": {"notes": ["Both edges belong to the majority spin.", "The remaining notes are on the crystal's structure and ground state.", "The gap depends on the magnetic order: on the k-points of the final runs in r²SCAN+U, an order with opposed spins at +0.6 meV per Mn has a gap about 0.4 eV wider than the given order's."]}, "run_times": {"this_property": ["HSE06 single point with band energies (10 atoms, 4×4×4 k-mesh, bands at 2 k-points, spin-polarised): 30 s on 16 vCPUs (AMD EPYC)."]}}